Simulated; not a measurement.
{"formula": "Dy4Ir7Ge6", "space_group": "Im-3m", "property": "Mössbauer parameters", "of": {"nucleus": "193Ir"}, "method": {"name": "r²SCAN", "program": "our DFT code", "known_error": "In our tests its isomer shifts missed 7 measured ones by 0.12 mm/s on average, of a range of 2.5, but none was in an alloy."}, "notes": ["The values leave out spin–orbit coupling.", "The remaining notes are on the crystal's structure and ground state.", "Dy is calculated as trivalent, with its 4f electrons held in the core, so their moment and levels are left out. Its PAW file is pslibrary's, regenerated with an added f projector that was set by agreement with VASP.", "The ground state's values with spin–orbit coupling are our DFT code's without it, plus the changes that VASP finds in r²SCAN, since our DFT code can't add it with our PAW files that hold 4f electrons in the core."], "structure": {"cell": {"a": 8.346}, "sites": [["Dy", "8c", 0.25, 0.25, 0.25], ["Ir", "2a", 0, 0, 0], ["Ir", "12d", 0.25, 0, 0.5], ["Ge", "12e", 0.3195, 0, 0]], "relaxed_in": "r²SCAN", "starting_structure": "a calculated one from the Materials Project"}, "values": {"sites": {"Ir1": {"isomer_shift_mm_per_s": -0.97, "quadrupole_splitting_mm_per_s": 0}, "Ir2": {"isomer_shift_mm_per_s": -0.05, "quadrupole_splitting_mm_per_s": 0}}, "mean_isomer_shift_mm_per_s": -0.18}, "ground_state": {"method": "r²SCAN", "program": "our DFT code", "energy_above_hull_meV_per_atom": 0, "magnetic_order_without_4f_moments": "none"}, "notes_on_the_results": {"notes": ["The parameters are for atoms at rest. They are calculated with harder PAW data than usual. Velocities are for the γ ray of 73 keV. A site's number counts its element's sites in the structure's order.", "By Löwdin's projections, Ir1's d orbitals hold 8.00 electrons; Ir2's d orbitals hold 8.04 electrons. These counts move charge from anions to cations, so they compare only between sites with like neighbours, and to about 0.03 electron.", "The isomer shift is against Ir metal, from the density at the nucleus by a straight line that is fitted to the measured shifts of 7 sites. So few sites make the known error itself unsure, and five of them are complex ions, which we calculated in salts of our own choice. Any hyperfine field from the 4f moments of Dy is left out."]}, "run_times": {"this_property": ["Our DFT code, r²SCAN single point with electric field gradients (17 atoms, 9×9×9 k-mesh, 800 eV cutoff): 29 s on 16 vCPUs (AMD EPYC).", "Our DFT code, r²SCAN single point with electric field gradients (17 atoms, 7×7×7 k-mesh, 800 eV cutoff): 66 s on 4 vCPUs (AMD EPYC).", "Our DFT code, r²SCAN single point (17 atoms, 7×7×7 k-mesh): 26 s on 4 vCPUs (AMD EPYC).", "Together these used 14 vCPU-minutes."]}}